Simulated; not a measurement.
{"formula": "SrPtZnAl", "space_group": "R3m", "property": "plasma frequency and Fermi velocity", "method": {"name": "r²SCAN", "program": "The DFT code and BoltzTraP2 26.3.1", "known_error": "In our tests on 28 metals, its plasma frequencies missed the measured ones by 13% in the median and were mostly too high, most of all in the magnets Fe and FeSn, at 1.7 and 2.6 times the measured."}, "notes": ["BoltzTraP2 interpolated the bands from 264 irreducible k-points. The sums over the Fermi surface are at 300 K, without spin–orbit coupling. The plasma frequency is Drude's, unscreened. All electrons are taken to have one mean free path λ, which isn't calculated. Correlations that make electrons heavier are left out."], "values": {"plasma_frequency_eV": 5.16, "rms_fermi_velocity_1e5_m_per_s": 8.08, "resistivity_times_mean_free_path_1e-16_ohm_m2": 16.0, "lowest_plasma_frequency_eV": 2.62, "highest_plasma_frequency_eV": 6.04, "resistivity_times_mean_free_path_along_best_axis_1e-16_ohm_m2": 12.1, "resistivity_times_mean_free_path_along_worst_axis_1e-16_ohm_m2": 44.1}, "structure": {"cell": {"a": 4.373, "c": 16.51}, "sites": [["Sr", "3a", 0, 0, 0], ["Pt", "3a", 0, 0, 0.1901], ["Zn", "3a", 0, 0, 0.8093], ["Al", "3a", 0, 0, 0.5186]], "relaxed_in": "r²SCAN", "starting_structure": "a calculated one from the Alexandria database"}, "ground_state": {"method": "r²SCAN", "program": "dft", "energy_above_hull_meV_per_atom": 7, "magnetic_order": "none"}, "notes_on_the_results": {"notes": ["The plasma frequency is 6.04 eV in the ab plane and 2.62 along c, with a root mean square of 5.16. On their own k-mesh, these sums have 0.36 states per eV and atom at the Fermi level.", "The resistivity times λ is 12.1 × 10⁻¹⁶ Ω m² in the ab plane and 44.1 along c, with a harmonic mean of 16.0."]}, "run_times": {"this_property": ["r²SCAN single point with band energies, 3 runs (4 atoms, 675 k-points): from 14 s (bands at 101 k-points) to 27 s (bands at 320 k-points) on 4 vCPUs (AMD EPYC), summing to 63 s.", "BoltzTraP2, band interpolation and Boltzmann transport, 2 runs (4 atoms, 3 bands): 8 s (264 irreducible k-points) and 10 s (101 irreducible k-points) on 4 vCPUs (Intel Xeon).", "Together these used 5.4 vCPU-minutes."]}}